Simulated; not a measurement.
{"formula": "La2O3", "space_group": "Ia-3", "property": "point defect", "of": {"defect": "F on O's site"}, "method": {"name": "r²SCAN supercell at one k-point, searched from several starting structures in PBEsol, corrected for its size, and set against HSE06's band edges, with the energies of the states that are stable or nearly so from a larger supercell of 160 atoms", "program": "VASP 6.6.1, with our DFT code for the band edges and the permittivity, and pydefect 0.10.1 for the correction", "known_error": "Twenty donors' levels were 0.15 eV from measured ones on average, but the seven deeper than 0.1 eV were 0.4 off and the worst 1.4; formation energies were 0.5 eV off for Schottky and Frenkel pairs, nearly all in halides, and a like calculation of neutral oxygen vacancies was 0.8 eV off; those tests had no larger supercell."}, "notes": ["Charges from +1 to −1 were calculated, in a supercell of 80 atoms whose images lie 11.4 Å apart. There, at one mean-value k-point, away from Γ, VASP relaxed twelve defect structures with PBEsol, and then, with r²SCAN, the best at each charge that the defect held. A relaxation stops, often at its first step in the second functional, once it is predicted to gain under 4 meV more in the first or 8 meV in the second, and that gain is counted. One that runs out of steps may have up to 50 meV left. The size correction (after Kumagai and Oba) uses a static permittivity of 17.3.", "The remaining notes are on the crystal's structure and ground state.", "The gap in r²SCAN is typically 20 to 30% too narrow, by our tests."], "caution": "Some of these results are doubtful; see the notes after them.", "values": {"host_band_gap_eV": 4.92, "stable_charges": [1, 0], "further_charges_may_be_stable": true, "transition_levels": [{"charges": "+1/0", "above_valence_band_eV": null, "below_conduction_band_eV": null}], "formation_energy_with_fermi_level_at_valence_band_top_eV": {"+1": -3.91, "0": null}, "formation_energy_with_fermi_level_in_mid_gap_eV": -1.44, "growth_for_these_energies": {"favours_the_defect": "most", "chemical_potentials_from_elements_at_0_K_eV": {"F": -6.34, "O": -6.13}, "in_equilibrium_with": ["elemental La", "solid LaOF from the Materials Project"]}}, "structure": {"cell": {"a": 11.379}, "sites": [["La", "8a", 0, 0, 0], ["La", "24d", 0.2789, 0, 0.25], ["O", "48e", 0.102, 0.1393, 0.6285]], "relaxed_in": "r²SCAN", "starting_structure": "a calculated one from the Materials Project"}, "ground_state": {"method": "r²SCAN", "program": "our DFT code", "energy_above_hull_meV_per_atom": 0, "magnetic_order": "none"}, "notes_on_the_results": {"notes": ["Aligned by the mean electrostatic potential, HSE06's valence-band top lies 0.67 eV below r²SCAN's, and its conduction-band bottom 0.35 eV above r²SCAN's, whose gap is 3.90 eV with the supercell's settings. Unless it is said below, a deep level stays put while those edges move, so its depth changes by that edge's shift.", "With r²SCAN, VASP also relaxed the states that are stable or nearly so in a larger supercell, of 160 atoms whose images lie 16.1 Å apart, and corrected them likewise. That changed their energies by 0.00 eV at +1. The results include those changes, while the structures and any other state's energy are the first cell's. Counting from the valence-band top, the first cell alone gave (+1/0) not settled.", "The level (+1/0) isn't settled: at a charge of 0, the search for a trapped electron found only one that has at most a quarter of its orbital on any one atom, and whose depth this method can't give. Such a carrier can still be a small polaron that one atom shares with its neighbours. By r²SCAN or r²SCAN+rVV10, with the self-interaction taken out, most that we examined had over two thirds of their orbital on seven atoms. It isn't known whether the defect can turn negative.", "At a charge of +1, it has 4 La at 2.52 to 2.66 Å and 2 O at 3.06 Å, where O had 4 La at 2.42 to 2.50 Å and 2 O at 3.10 Å.", "Much of the conduction-band bottom lies on La, whose 4f levels r²SCAN misplaces, so the defect's levels are less sure than usual. At a charge of −1 the extra electrons spread widely from each of the search's usual starting structures that settled in PBEsol, whose conduction band lies too low. So four distorted starting structures were relaxed again at a k-point where that band lies 0.29 eV higher. The lowest structure that kept those electrons localised gave no such state back at the usual k-point, with its atoms held. A DX centre isn't ruled out.", "These further numbers aren't settled. A state at a charge of 0 isn't counted, since a carrier might trap itself more deeply. If it is counted, then by r²SCAN's own states, at +1 and 0, (+1/0) lies 0.59 eV below the conduction-band bottom. At a charge of 0 the search for a trapped electron found one that is bound by 0.66 eV, but only 25% of it lies on its leading atom. The distortion that traps the electron costs 0.91 eV, so that its light would peak at 3.36 eV.", "These numbers aren't settled, and are only for information. With the Fermi level at the valence-band top, the formation energy came out at 0.99 eV or less at a charge of 0. A bound isn't a run's energy, but that of the next charge with a weakly bound carrier added.", "F₂ and O₂ are taken as no richer than at 1000 K and 1 bar, and all else is at 0 K. With the Fermi level less than 3.91 eV above the valence-band top its energy is below zero, so it would form until it had pushed the Fermi level back.", "Only the nearest neighbours are listed, so longer bonds may be left out. HSE06 often makes so wide a gap too narrow, by a few tenths of an eV or, in the widest, by over 2 eV, so levels may lie further from one edge or both than is given, and one just inside the true gap may be missed. The edges' error also passes into the formation energies of charged states, and of those with a shallow or localised carrier.", "Another form of this crystal is 3 meV per atom lower, so this one may be unstable to a distortion that this supercell can't hold."]}, "run_times": {"this_property": ["Our DFT code, r²SCAN single point (40 atoms, 3×3×3 k-mesh): 14 s on 4 vCPUs (AMD EPYC).", "Our DFT code, HSE06 single point with band energies (40 atoms, 2×2×2 k-mesh, bands at 2 k-points): 3.7 min on 16 vCPUs (AMD EPYC).", "Our DFT code, r²SCAN single point with band energies (40 atoms, 3×3×3 k-mesh, bands at 4 k-points): 11 s on 16 vCPUs (AMD EPYC).", "Our DFT code, r²SCAN DFPT Γ-point phonons, permittivity and Born charges with their ground state (40 atoms, 3×3×3 k-mesh, further k-points of its own for the field's response): 2.3 min on 16 vCPUs (AMD EPYC).", "pydefect, finite-size charge corrections, 19 runs: 2 to 3 s each on 4 vCPUs, summing to 49 s.", "Its runs, timed or not, include those on the perfect crystal, and any on an element, but not those behind its hull of competing phases."]}}